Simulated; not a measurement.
{"step": "C2H5* → CH3* + CH2*", "face": "Mo(110)", "about": "Part of a network of reactions for the thermal atomic layer deposition of Mo on itself. The slab was cut from the crystal at rev-vdW-DF2's lattice (a = 3.149 Å), and is 6.7 Å thick, with its lowest 50% of atoms held. In rev-vdW-DF2's tests of this slab with Cl, CO and an adatom, a finer k-mesh than the energies' moved an energy of adsorption by up to 0.03 eV (1.5%), a wider cell (where the site was the same) by 0.02 eV (0.8%), and more held layers by 0.02 eV (0.9%), where the percentages are of those energies' mean size. ", "method": "Plane-wave PAW DFT in our DFT code. rev-vdW-DF2 made the structures and vibrations, from starts that learned potentials proposed, and r²SCAN+rVV10, optB88-vdW and RPBE are single points on those structures. optB88-vdW is close kin to rev-vdW-DF2, so their agreement shows little, and RPBE has no dispersion, so it binds large fragments too weakly. A star marks what is adsorbed. Each fragment is alone in its cell on a clean face, where a film that grows is crowded and rough. Energies are electronic, with no zero-point energy unless they say so. The slab is Mo64, with its lowest 32 atoms held, in a cell of 1.12 nm² by 22.5 Å, with a dipole correction. Its k-mesh is 2×2 shifted for structures and 3×3 for energies, which are extrapolated from a Gaussian smearing of 0.2 eV. Each energy had a search for lower electronic states. rev-vdW-DF2's also tested for a magnet, and the other methods have spin only where it found one. Wavenumbers are with the slab held still, so by the reduced mass the stretch of a bond to one of its atoms is too low, by up to about half where that atom is much the lighter. Reactants and products are each at their lowest found, and apart, from runs that aren't among those timed here. Atoms count as bonded within 1.22 times the sum of their covalent radii plus 0.1 Å, and hollows of different stacking aren't told apart.", "search": "The learned potential PET-MAD began 18 scans and 40 guesses with the bonds half made, and refined the lowest, which it also tried at 24 other places. Another learned potential climbed from 32 copies of the lowest tops. DFT tried 2 of the lowest paths, and a lower one may exist. Moves between sites and conformers are taken to be faster than the step. One calculator jumped between all these structures, which is the likely cause of any warning on its trajectory's energy.", "known_errors": ["Against 15 barriers of small molecules on Ru, Rh, Ir and NiAl, derived from measurements (three are those of functionals that match molecular beams, one of them RPBE), the mean absolute error was 0.41 eV (46% of the mean size) in rev-vdW-DF2, 0.50 (55%) in r²SCAN+rVV10, 0.35 (39%) in optB88-vdW and 0.16 (18%) in RPBE. On average rev-vdW-DF2 put the 7 from the gas 0.56 eV (77%) too low, the 5 splittings on the surface 0.29 eV (31%) too low and the 3 recombinations 0.28 eV (22%) too high. In rev-vdW-DF2, 29 differences between them of over 0.2 eV (0.87 on average) were 58% off, and 86% had the right sign. So rev-vdW-DF2 missed our pass mark (0.2 eV and 25%, with differences under 50% off and 85% right in sign). RPBE met it. Trends between faces are barely tested. No measured case had a halogen, a precursor or a large ligand, or was on Mo or a silicide.", "A random 162 steps were searched again on PET-MAD alone, about three times as hard and from another seed. In rev-vdW-DF2 its top was over 0.1 eV lower (about 14% of a typical barrier) in 24, and that much higher in 11. Only 10 of the lower ones were converged saddles that lead to the products, and those were at most 0.5 eV lower.", "As a test of the program alone, VASP made r²SCAN+rVV10 single points on the same structures for 1099 steps of smaller fragments without spin. Its barriers differed from our DFT code's by a mean 0.004 eV (0.6% of their mean size), and by at most 0.03."], "outcome": "The top is a saddle that was converged on DFT's forces, with a negative curvature along its mode. DFT relaxations from its two sides gave the structures before and after it. Those could stop at 0.05 eV/Å, so either may be a shelf and no true minimum.", "top_above_the_reactants_eV": {"rev-vdW-DF2": 1.25, "r²SCAN+rVV10": 1.35, "optB88-vdW": 1.22, "RPBE": 1.26, "range": "0.13 eV, 10% of their mean size (0.13 eV without RPBE)"}, "reaction_energy_eV": {"rev-vdW-DF2": -0.38, "r²SCAN+rVV10": -0.49, "optB88-vdW": -0.35, "RPBE": -0.28, "range": "0.21 eV, 56% of their mean size (0.14 eV without RPBE)", "signs": "agree"}, "rates": {"about": "By transition-state theory, at kT/h over the highest in free energy of the top and the two sides, with no tunnelling, diffusion or count of equivalent paths. Where two fragments meet, a constant is per site, and is to be multiplied by both coverages. The adsorbate's atoms vibrate harmonically on a rigid slab, with imaginary modes and those under 50 cm⁻¹ raised to that, which understates the entropy of what is loosely bound.", "°C": [200, 300, 400], "forward": {"rev-vdW-DF2_zero_point_change_to_the_top_eV": -0.14, "rev-vdW-DF2_prefactor_over_the_top_at_300_°C_per_s": "3.7e+13", "log10_rate_constant_per_s": {"rev-vdW-DF2": [1.6, 3.8, 5.4], "r²SCAN+rVV10": [0.5, 2.9, 4.6], "optB88-vdW": [1.9, 4.1, 5.6], "RPBE": [1.4, 3.7, 5.3], "range": [1.4, 1.2, 1.0], "range_without_RPBE": [1.4, 1.2, 1.0]}}, "backward": {"rev-vdW-DF2_zero_point_change_to_the_top_eV": 0.04, "rev-vdW-DF2_prefactor_over_the_top_at_300_°C_per_s": "1.0e+13", "log10_rate_constant_per_s": {"rev-vdW-DF2": [-4.9, -1.7, 0.5], "r²SCAN+rVV10": [-7.1, -3.6, -1.1], "optB88-vdW": [-4.2, -1.2, 0.9], "RPBE": [-4.0, -1.0, 1.1], "range": [3.1, 2.6, 2.2], "range_without_RPBE": [2.9, 2.4, 2.0]}}}, "in_rev-vdW-DF2": {"apart": {"C2H5*": "C to 3 Mo; H to 1 Mo (×3); C to 1 Mo", "CH2*": "C to 3 Mo; H to 1 Mo", "CH3*": "C to 3 Mo"}, "along_the_path": {"before": {"eV_against_the_top_on_the_structures_mesh": -1.18, "parting_C1–C4_Å": 1.53, "bonded": "C to 3 Mo; H to 1 Mo (×3); C to 1 Mo"}, "top": {"eV_against_the_top_on_the_structures_mesh": 0.0, "parting_C1–C4_Å": 2.16, "bonded": "C to 3 Mo; C to 1 Mo"}, "after": {"eV_against_the_top_on_the_structures_mesh": -1.42, "parting_C1–C4_Å": 2.96, "bonded": "C to 3 Mo (×2); H to 1 Mo (×2)"}}, "at_the_top": {"bonds_to_the_slab_Å": {"C1–Mo(s)": [2.18, 2.25, 2.3], "C4–Mo(s)": [2.31]}, "own_bonds_Å": {"C1–H2": 1.11, "C1–H3": 1.12, "C4–H5": 1.09, "C4–H6": 1.1, "C4–H7": 1.12}, "bader_charge_e": -0.78, "bader_charges_e": {"C1": -0.64, "H2": 0.05, "H3": 0.02, "C4": -0.26, "H5": 0.02, "H6": 0.03, "H7": -0.0}, "work_function_eV": {"clean": 4.84, "with_it": 4.46}, "d_band_centre_of_the_bonded_atoms_when_clean_eV": -0.21, "largest_move_of_a_slab_atom_Å": 0.18, "wavenumbers_cm-1": "567i 89 171 206 255 296 310 414 576 706 729 890 1117 1267 1308 1373 2663 2716 2827 2999 3072", "structure_Å": "C1 0.00 0.00 1.57; H2 -0.61 0.61 2.27; H3 0.14 -0.98 2.10; C4 1.75 0.89 2.47; H5 1.86 -0.01 3.09; H6 1.25 1.70 3.01; H7 2.77 1.24 2.19; Mo(s) 1.59 0.91 0.17; Mo(s) -0.18 -1.64 0.03; Mo(s) -1.19 0.97 0.02"}}, "run_times": ["a search for a fragment's poses with the learned potential PET-MAD (71 atoms): 98 s on 16 vCPUs (AMD EPYC).", "a search for a step's saddles with the learned potential PET-MAD (71 atoms): 546 s on 16 vCPUs (AMD EPYC).", "rev-vdW-DF2 search for a saddle and its ends in our DFT code, with the learned potential PET-MAD choosing the steps (71 atoms): 470 s on 16 vCPUs (AMD EPYC).", "rev-vdW-DF2 relaxation of a slab in our DFT code (64 atoms): 29 s on 16 vCPUs (AMD EPYC).", "rev-vdW-DF2 single point on a slab in our DFT code, with a search for lower electronic states, 3 runs (64 to 71 atoms): 19 to 307 s each on 16 vCPUs (AMD EPYC).", "r²SCAN+rVV10 single point on a slab in our DFT code, with a search for lower electronic states, 2 runs (64 to 71 atoms): 106 to 123 s each on 16 vCPUs (AMD EPYC).", "optB88-vdW single point on a slab in our DFT code, with a search for lower electronic states, 2 runs (64 to 71 atoms): 37 to 44 s each on 16 vCPUs (AMD EPYC).", "RPBE single point on a slab in our DFT code, with a search for lower electronic states, 2 runs (64 to 71 atoms): 32 to 34 s each on 16 vCPUs (AMD EPYC).", "searches for saddles and their ends with a learned potential, and not DFT (71 atoms): 12 s on one shared H100.", "rev-vdW-DF2 force constants of an adsorbate by finite differences in our DFT code, 2 runs (71 atoms): 194 to 340 s each on 16 vCPUs (AMD EPYC)."]}